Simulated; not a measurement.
{"film": "amorphous In–Ga oxide (In:Ga = 1:5)", "defect": "an oxygen vacancy", "method": "Plane-wave PAW DFT in VASP 6.6.1, with the potentials In_d, Ga_d_GW, Zn, O and H, at 450 eV, in a periodic amorphous cell of about 72 metal atoms, made self-consistent at the one k-point (¼, ¼, ¼). Each run begins with a rough one in PBEsol, which in a charged cell gives a BRMIX warning, as it starts from neutral atoms. Every run is a single point at a structure that r²SCAN relaxed in our DFT code, in a cell that a learned potential had quenched. A defect's structure is a minimum from a search about one site. It needn't be the lowest there, nor its charge the stable one. The cell has one defect for about 100 O, and a uniform background cancels any charge. Its O are matched to the perfect film's by the least movement, which also names any vacant site, and a distance from the defect is from the nearest of that site and its H. r²SCAN and LAK are meta-GGAs, and HSE06 is a screened hybrid. A quadrupole coupling, as NMR sees it, is C_Q = eQV_zz/h, where V_zz is the largest principal value in size of the electric field gradient at the nucleus, with the atoms at rest and no spin. η is that tensor's asymmetry, from 0 to 1, and near 1 the sign of C_Q means little. Q is 2.85783 for ²H, −25.58 for ¹⁷O, 772 for ¹¹⁵In, 107 for ⁷¹Ga and 122 for ⁶⁷Zn, in mb (Pyykkö, Mol. Phys. 116, 1328, 2018), the last good to 8%. The cores are frozen, so their polarisation is left out. The atoms described are any H, any hydroxyl's O, the nearest metal to any H on metal and, where electrons are trapped, the nearby metal or pair of metals whose spheres gain most s electrons in r²SCAN. Beside an H, those must also match the metals that hold the electrons in our DFT code. If that leaves no O or no metal, the most changed one is added, which is that within 4 Å whose 1s level the defect moves most, up or down. In, Ga and Zn count as bonded to O within 2.65, 2.35 and 2.5 Å, and to H within 2.45, 2.2 and 2.25, and H to O within 1.3.", "film's_making": "The film is modelled by 8 cubic, periodic and stoichiometric cells of 180 atoms, with no surface and no hydrogen of their own. A learned potential cooled each from a melt, at 10 K/ps from 1,900 to 700 K, at no pressure. r²SCAN relaxed the cells to zero pressure, though a cube keeps a shear stress of about 1 GPa, and aged them: it put a vacancy (neutral, and +2) or a proton at each O, or a hydride beside each metal atom, relaxed, undid that and relaxed again, and kept any form that was over 0.04 eV lower with no O–O or metal–metal bond. A wider search can still find lower ones. A sputtered or ALD film isn't made so, and its structure may differ.", "known_errors": "Against PySCF's r²SCAN with all electrons in 11 small molecules, the gradients at In, Ga and Zn were on average 10 to 12% too small with the usual potentials, and 2 to 4% with semicore ones, which free the next s and p shells. With either they were about 4% too small at O, and 3% too large at H. In four cells of amorphous InGaZnO₄, semicore potentials raised In's by 10%, Ga's by 9% and Zn's by 4%. No value here is corrected for that. In five defects' cells with the usual potentials, a cutoff of 600 eV or four k-points moved an element's in r²SCAN by under 1% on average. No larger cell was tried, and no second code has repeated a film.", "lab_check": "Against seven measured couplings of Zn, Ga and O in crystalline oxides and hydroxides, r²SCAN's median miss was 20%, which misses our bar of 15%, LAK's 20% and HSE06's 18%. r²SCAN's were 20 to 26% too small at three Ga, 43% at the one Zn, and up to 17% too large at three O. With semicore potentials, which we tried afterwards, its median miss was 18%. We found none at In or H, or in a film.", "series": "Quadrupole couplings: oxygen vacancies in amorphous In–Ga oxide (In:Ga = 1:5)", "cell": {"name": "cell 2, site 177, from a later search", "atoms_with_no_defect": "In12 Ga60 O108", "side_Å": 12.98, "film's_density_g/cm³": 5.5}, "charge": "+2", "metals_about_the_vacant_site_in_the_perfect_film": "Ga3", "atoms_within_4_Å_of_the_defect_or_described_below,_by_their_numbers_in_this_cell,_xyz_in_Å": "the vacant site: 0.00 0.00 0.00; Ga 71: -1.17 1.51 -0.86; O 154: -2.07 -0.32 -1.04; Ga 42: -1.80 -1.72 0.08; O 164: -1.78 1.79 0.87; O 145: -0.01 0.06 2.75; O 85: 0.91 2.35 1.21; O 163: -0.48 1.02 -2.57; Ga 56: -0.56 1.71 2.20; O 108: 2.53 1.02 -1.15; O 94: -0.48 -2.97 -0.32; O 105: -2.22 -1.19 1.78; Ga 13: 2.55 1.76 0.51; O 139: 2.86 0.09 1.37; Ga 18: 1.73 -0.56 2.64; O 155: 2.10 -2.37 -0.61; O 113: 0.98 -2.18 2.17; Ga 19: 0.69 -2.77 -1.81; O 146: -0.23 -1.70 -2.99; Ga 45: -0.75 -1.75 2.88; O 96: -0.37 3.16 -1.37; Ga 43: -1.58 -0.36 -3.17; In 3: 3.38 -0.93 -1.35; O 135: -2.91 2.12 -1.33; Ga 61: 1.86 -3.26 0.96", "nuclei": [{"nucleus": "¹⁷O of atom 154", "is": "the most changed O within 4 Å", "neighbours_(and_how_many_O_each_metal_has)": "Ga at 1.81 Å (4 O), Ga at 2.03 Å (6 O), Ga at 2.05 Å (5 O), Ga at 2.19 Å (5 O)", "from_the_defect_Å": 2.34, "in_the_perfect_film": "Ga at 1.87 Å (5 O), Ga at 1.95 Å (6 O), Ga at 2.06 Å (6 O), Ga at 2.09 Å (5 O)", "moved_from_there_Å": 0.25, "in_the_perfect_film_in_r²SCAN": {"C_Q_MHz": 2.35, "η": 0.71}, "C_Q_MHz": {"r²SCAN": -2.36, "LAK": 2.24, "HSE06": -2.5}, "η": {"r²SCAN": 0.98, "LAK": 0.99, "HSE06": 0.94}}, {"nucleus": "⁷¹Ga of atom 71", "is": "the most changed metal within 4 Å", "neighbours": "O at 1.86, 1.90, 1.90, 1.91 and 2.05 Å; nearest metal Ga at 2.67 Å", "from_the_defect_Å": 2.1, "in_the_perfect_film": "O at 1.92, 1.94, 1.95, 1.97, 2.04 and 2.06 Å; nearest metal Ga at 2.76 Å", "moved_from_there_Å": 0.22, "in_the_perfect_film_in_r²SCAN": {"C_Q_MHz": 10.3, "η": 0.78}, "C_Q_MHz": {"r²SCAN": 25.0, "LAK": 25.1, "HSE06": 26.0}, "η": {"r²SCAN": 0.83, "LAK": 0.84, "HSE06": 0.85}}], "other_atoms_within_4_Å": {"columns": "the atom (and its neighbours), its distance from the defect in Å, C_Q in MHz in the perfect film in r²SCAN, the same here in r²SCAN, LAK and HSE06, and η here in r²SCAN", "rows": ["Ga 42 (4 O, was 5 O) 2.49 9.0 16.8 16.9 17.5 0.33", "O 164 (Ga3) 2.67 4.97 5.83 5.52 6.00 0.08", "O 145 (Ga3) 2.75 6.14 5.70 5.32 5.90 0.49", "O 85 (Ga3) 2.79 6.70 5.58 5.31 5.70 0.60", "O 163 (Ga3, was InGa3) 2.81 -2.19 2.56 2.35 2.67 0.34", "Ga 56 (4 O) 2.84 -22.7 13.8 13.7 14.2 0.99", "O 108 (In2Ga) 2.96 4.91 -4.54 -4.32 4.69 1.00", "O 94 (Ga3, was Ga4) 3.03 1.64 3.86 3.69 3.96 0.58", "O 105 (Ga3) 3.09 4.26 4.09 3.89 4.16 0.47", "Ga 13 (4 O) 3.14 -21.5 -24.9 -24.9 -25.9 0.11", "O 139 (Ga3) 3.18 5.70 5.30 5.00 5.47 0.46", "Ga 18 (4 O) 3.20 21.2 20.7 20.7 21.3 0.12", "O 155 (InGa2, was In2Ga2) 3.22 -2.91 4.68 4.29 4.92 0.57", "O 113 (Ga3) 3.23 4.84 5.01 4.73 5.17 0.38", "Ga 19 (4 O, was 5 O) 3.37 -19.1 -17.9 -18.1 -18.5 0.90", "O 146 (InGa2) 3.45 5.56 5.31 4.89 5.55 0.90", "Ga 45 (5 O) 3.45 25.2 24.9 24.9 25.6 0.16", "O 96 (Ga3) 3.46 4.99 5.05 4.72 5.22 0.24", "Ga 43 (5 O) 3.56 -25.1 -23.1 -23.2 -24.2 0.22", "In 3 (5 O) 3.75 286 -269 -269 -282 0.54", "O 135 (InGa3) 3.84 1.59 1.63 1.54 1.68 0.88", "Ga 61 (4 O, was 5 O) 3.87 19.4 24.5 24.5 25.2 0.07"]}, "run_times": ["r²SCAN ground state, with core levels and field gradients, in VASP, 2 runs (179 to 180 atoms): 622 to 917 s each on 16 vCPUs (Intel Xeon).", "LAK ground state, with core levels and field gradients, in VASP (179 atoms): 1,076 s on 16 vCPUs (AMD EPYC).", "HSE06 ground state, with core levels and field gradients, in VASP (179 atoms): 4,385 s on 16 vCPUs (AMD EPYC)."]}